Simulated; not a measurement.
{"formula": "LaV2O6(IO3)", "space_group": "Pbcm", "property": "point defect", "of": {"defect": "Mg on La's site"}, "method": {"name": "DD-RSH-CAM supercell at one k-point, with the atoms held where r²SCAN left them after a search in PBEsol, and corrected for its size", "program": "VASP 6.6.1, with our DFT code for the band gap and the permittivities, and pydefect 0.10.1 for the correction", "known_error": "Four deep acceptors' levels were 0.4 to 1.2 eV deeper than measured."}, "notes": ["Charges from +3 to −1 were calculated, in a supercell of 104 atoms whose images lie 10.2 Å apart. There, at one mean-value k-point, away from Γ, VASP relaxed 17 defect structures with PBEsol, and then, with r²SCAN, the best at each charge that the defect held. A relaxation stops, often at its first step in the second functional, once it is predicted to gain under 4 meV more in the first or 8 meV in the second, and that gain is counted. One that runs out of steps may have up to 50 meV left. The size correction (after Kumagai and Oba) uses a static permittivity of 12 to 22 by axis.", "This Mg has no valence electron left to give once the defect's charge is −1, so at +3 the further holes are on the host's atoms. Only the nearest neighbours are listed, so longer bonds may be left out.", "The remaining notes are on the crystal's structure and ground state.", "In our tests on thirteen oxides of pentavalent V, the gap in r²SCAN was from 13% narrower than the measured one to 30% wider, and more often wider."], "caution": "Some of these results are doubtful; see the notes after them.", "structure": {"cell": {"a": 7.105, "b": 14.63, "c": 7.285}, "sites": [["La", "4d", 0.1521, 0.0485, 0.25], ["V", "4c", 0.4726, 0.25, 0], ["V", "4d", 0.1789, 0.7711, 0.25], ["I", "4d", 0.2961, 0.4421, 0.25], ["O", "4c", 0.7442, 0.25, 0], ["O", "4d", 0.0095, 0.6951, 0.25], ["O", "4d", 0.0833, 0.8735, 0.25], ["O", "4d", 0.4619, 0.7768, 0.25], ["O", "4d", 0.4773, 0.9953, 0.25], ["O", "8e", 0.1761, 0.5082, 0.0718], ["O", "8e", 0.3404, 0.1591, 0.0416]], "relaxed_in": "r²SCAN", "starting_structure": "a measured one from the Crystallography Open Database"}, "values": {"host_band_gap_eV": 5.3, "stable_charges": null, "transition_levels": [{"charges": "+3/-1", "above_valence_band_eV": null, "below_conduction_band_eV": null}]}, "ground_state": {"method": "r²SCAN", "program": "our DFT code", "energy_above_hull_meV_per_atom": 0, "magnetic_order": "none"}, "notes_on_the_results": {"notes": ["VASP then ran DD-RSH-CAM on five of the defect's structures and on the perfect cell, with the atoms held. Those are the states that were stable in r²SCAN or might become so, and the hybrid hasn't tested any other charge. The valence-band top is the perfect cell's highest level, moved by r²SCAN's step from its k-point to the true top, and the gap of 5.3 eV is DD-RSH-CAM's by our DFT code. These values leave out spin–orbit coupling, which hardly changes the ground state's gap. DD-RSH-CAM's share of exact exchange falls from 100% at short range to 24% at long range, which is the inverse of the crystal's electronic permittivity, and is half way between at 0.4 Å. Where a band edge is made of d levels whose shell isn't full, DD-RSH-CAM's gap can be far too wide: by 1 to 3 eV in the monoxides from MnO to NiO (Liu et al., 2020, J. Phys.: Condens. Matter 32, 015502). In our tests it is 0.7 eV too wide in TiO₂, whose shell is empty, and in LiCoO₂, whose cobalt has no moment, it is 6.5 eV where HSE06 gives 4.2.", "As the Fermi level rises through the gap, the defect's charge seems to go from +3 to −1. (+3/−1) isn't settled: at a charge of +2, its electron might trap itself in so polar a crystal, and no distortion that would trap it was calculated. Whatever that state's energy, the charges +3 and +1 cross 2.29 eV above the valence-band top and 3.01 eV below the conduction-band bottom. The charge of −1 may not be stable at all, since the state at a charge of +2 may lie lower.", "Counting from the valence-band top, the study from r²SCAN's energies, in HSE06's gap of 4.0 eV, has (+3/−1) unsettled at 1.18 eV.", "At a charge of −1, it has 6 O at 2.07 to 2.33 Å, where La had 9 O at 2.43 to 2.73 Å (of which 3 O are now 3.31 to 3.58 Å away), and lies 0.7 Å off the site. At a charge of +3, it has 5 O at 2.04 to 2.18 Å, where La had 9 O at 2.43 to 2.73 Å (of which 4 O are now 3.07 to 3.27 Å away), and lies 0.5 Å off the site, and 2 O atoms have moved 0.8 to 1.1 Å towards the defect's site.", "At a charge of +3, DD-RSH-CAM leaves a force of 1.8 eV/Å, net of any in the perfect cell, on an atom, so that state might gain up to some tenths of an eV by relaxing.", "Not every starting structure settled in the search for a distortion that traps a hole at a charge of −1, so a lower state at a charge of 0 may have been missed.", "These further numbers aren't settled. By DD-RSH-CAM's own states, at +3, +1, 0 and −1, (+3/−1) lies 2.02 eV above the valence-band top."]}, "run_times": {"this_property": ["Our DFT code, r²SCAN DFPT permittivity and Born charges with their ground state (52 atoms, 24 k-points, further k-points of its own for the field's response): 37 s on 16 vCPUs (AMD EPYC).", "Our DFT code, RPA@r²SCAN dielectric matrix at one q-point with its ground state (52 atoms, 2 k-points, 3,159 empty bands, 100 eV screening cutoff): 5.7 min on 16 vCPUs (Intel Xeon).", "Our DFT code, DD-RSH-CAM single point (52 atoms, 18 k-points): 7.1 min on 32 vCPUs (Intel Xeon).", "Our DFT code, DD-RSH-CAM's screened stand-in single point with band energies (52 atoms, 18 k-points, bands at 1 k-point): 10 min on 32 vCPUs (Intel Xeon).", "Our DFT code, r²SCAN single point (52 atoms, 18 k-points): 28 s on 4 vCPUs (AMD EPYC).", "Our DFT code, HSE06 single point with band energies (52 atoms, 18 k-points, bands at 1 k-point): 7.7 min on 32 vCPUs (AMD EPYC).", "Our DFT code, r²SCAN single point with band energies (52 atoms, 24 k-points, bands at 4 k-points): 16 s on 16 vCPUs (AMD EPYC).", "Our DFT code, r²SCAN DFPT Γ-point phonons, permittivity and Born charges with their ground state (52 atoms, 24 k-points, further k-points of its own for the field's response): 6.4 min on 16 vCPUs (AMD EPYC).", "pydefect, finite-size charge corrections, 34 runs: 2 to 8 s each on 4 vCPUs, summing to 1.8 min.", "Its runs, timed or not, include those on the perfect crystal, and the semilocal search for the defect's structures."]}}